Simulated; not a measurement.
{"formula": "YMnGe3", "space_group": "P6_3/mmc", "property": "Bader charges", "method": {"name": "r²SCAN, with Bader's analysis of the density", "program": "our DFT code", "known_error": "In our tests on over 100 crystals, our DFT code's and VASP's mean charges of an element differed by 0.01 e in the median, and by about 0.3 e at most, in perchlorates, where our DFT code's match a calculation with all the electrons."}, "notes": ["A Bader charge is not an oxidation state: in a salt it's usually smaller, and in an alloy it also counts how the atoms share the space.", "Our own script averages the atoms' charges, and gives any maximum of the density on a bond between two like atoms of a non-metal or metalloid to those atoms.", "Electrons between the atoms, as in an electride, count as an atom's unless the density has a maximum there.", "The remaining notes are on the crystal's structure and ground state.", "r²SCAN can give a metal moments that are too large, or that the real one lacks, and can choose the wrong order."], "structure": {"cell": {"a": 6.108, "c": 5.788}, "sites": [["Y", "2c", "1/3", "2/3", 0.25], ["Mn", "2a", 0, 0, 0], ["Ge", "6h", 0.8047, 0.6094, 0.25]], "relaxed_in": "r²SCAN", "starting_structure": "a calculated one from the Alexandria database"}, "values": {"mean_charges_e": {"Y": 1.72, "Mn": 0.54, "Ge": -0.75}, "mean_basin_volumes_Å3": {"Y": 15.9, "Mn": 12.1, "Ge": 21.8}}, "ground_state": {"method": "r²SCAN", "program": "our DFT code", "energy_above_hull_meV_per_atom": 116, "magnetic_order": "ferromagnetic"}, "run_times": {"this_property": ["Our DFT code, r²SCAN single point with Bader charges (10 atoms, 576 k-points, spin-polarised): 1.9 min on 4 vCPUs (Intel Xeon)."]}}